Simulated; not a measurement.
{"material": "amorphous Zn₀.₆Sc₀.₄O₁.₂ on GaN", "family": "amorphous insulators on GaN and silicon carbide", "design": {"channel": "GaN", "host": "Zn", "guest": "Sc", "share": 0.4, "nitrogen": 0}, "what": "one cell of amorphous Zn₀.₆Sc₀.₄O₁.₂", "formula": "Sc22Zn33O66", "method": "Quenched from the melt with the learned potential PET-MAD, which also gave the vibrations, and relaxed with its cell in r²SCAN (our DFT code). The gap with vibrations is from one snapshot, so its difference from the gap at rest is noisy. A gap is at Γ. It passes over one filled level for every 20 anions, and up to as many empty ones that are spread over fewer than ten atoms. The optical permittivity is from r²SCAN in VASP.", "check_against_measurements": {"summary": "Barriers for holes were compared with 18 photoemission values from three groups, mostly of simple oxides on GaN. A change of insulator within one group's values was 0.63 eV off, against 1.03 eV for predicting no change, but among the metal oxides alone it was hardly better than predicting no change. Barriers for electrons failed the same check (1.6 eV off, no better than no change), and oxynitrides, the interface's own dipole and the other properties are unchecked.", "properties": {"barrier for holes": {"bar": "missed, with an error in a change of 0.63 eV, where 0.5 was allowed and predicting no change gives 1.03", "least_change_taken_as_resolved": "0.65 eV"}}, "failed": {"barrier for electrons": "an error in a change of 1.63 eV, against a bar of 0.50 and 1.60 for predicting no change"}}, "known_limit": "Against 12 measured cases on GaN and SiC, ten of this method's conduction edges were within about 0.8 eV, as often high as low. MgO's was about 3 eV too low, and that of an oxide of Al and Ti 1.5 eV too high. So a change in the barrier for electrons between insulators was no better than predicting none.", "caveats": ["By our own rule, a cell is partly crystallised if its cations' strongest Bragg peak is over half a perfect crystal's. Glassy ones have 0.15 to 0.4 of it, and some lie between.", "The hybrid's gaps of these glasses can miss those of real films by about 2 eV either way. Silica's is 9.9 eV against a measured 8.9 (Afanas'ev and Stesmans, 2000), and MgO's barriers on GaN are 2.3 eV for holes and 0.1 for electrons, against a measured 1.2 and 2.8 (Supardan and colleagues, 2019)."], "quench_ps": 15.3, "partly_crystallised": false, "density_g_cm3": 4.711, "optical_permittivity_zz": 4.161, "gap_ev": {"r2scan": 2.454, "hse06": 3.592, "dielectric_dependent_pbe0": 4.234, "dielectric_dependent_pbe0_with_vibrations": 4.033}, "cations": {"Sc": {"anions_around": 5.682, "median_bond_angstrom": 2.107}, "Zn": {"anions_around": 4.03, "median_bond_angstrom": 1.987}}, "largest_force_left_ev_angstrom": 0.017, "structure_from_learned_potential": {"lattice_angstrom": [[11.41, 0.0, 0.0], [0.0, 11.41, 0.0], [0.0, 0.0, 11.41]], "sites_fractional": [["O", 0.2679, 0.7646, 0.4862], ["Zn", 0.8973, 0.3359, 0.1133], ["O", 0.4728, 0.5989, 0.4731], ["O", 0.3009, 0.9213, 0.805], ["Sc", 0.4846, 0.5301, 0.3045], ["O", 0.338, 0.9898, 0.5687], ["Sc", 0.3274, 0.299, 0.4112], ["O", 0.1794, 0.2293, 0.4965], ["Sc", 0.6513, 0.8097, 0.2755], ["O", 0.3737, 0.5923, 0.91], ["O", 0.3114, 0.4136, 0.5457], ["O", 0.1548, 0.5719, 0.0963], ["Zn", 0.6036, 0.0822, 0.2139], ["O", 0.8903, 0.1642, 0.1175], ["Sc", 0.2856, 0.5929, 0.5186], ["O", 0.6115, 0.0847, 0.3894], ["Sc", 0.694, 0.2696, 0.7539], ["Sc", 0.7572, 0.5857, 0.8286], ["Sc", 0.263, 0.232, 0.8955], ["Sc", 0.2861, 0.8308, 0.647], ["Zn", 0.5879, 0.5138, 0.5811], ["Zn", 0.8052, 0.1199, 0.9792], ["Zn", 0.7402, 0.0106, 0.7421], ["Zn", 0.7172, 0.9589, 0.4524], ["O", 0.1022, 0.8334, 0.6974], ["Sc", 0.4208, 0.0304, 0.4113], ["Zn", 0.1747, 0.8395, 0.3735], ["O", 0.8053, 0.9208, 0.2981], ["Sc", 0.5986, 0.2339, 0.5115], ["O", 0.6158, 0.6151, 0.7268], ["O", 0.8843, 0.6333, 0.2677], ["Zn", 0.7868, 0.7085, 0.587], ["O", 0.4279, 0.192, 0.5111], ["O", 0.6105, 0.1089, 0.6784], ["Zn", 0.3986, 0.3352, 0.6839], ["O", 0.8687, 0.7048, 0.7399], ["Zn", 0.0528, 0.154, 0.0503], ["Sc", 0.6153, 0.3949, 0.0259], ["O", 0.285, 0.902, 0.087], ["O", 0.2482, 0.3675, 0.7663], ["O", 0.0509, 0.8252, 0.95], ["O", 0.3274, 0.656, 0.6899], ["Zn", 0.9814, 0.4185, 0.8442], ["Zn", 0.8879, 0.8008, 0.8952], ["O", 0.5622, 0.3568, 0.6502], ["O", 0.4808, 0.8348, 0.6688], ["O", 0.562, 0.2442, 0.1494], ["O", 0.3447, 0.4159, 0.2832], ["O", 0.5999, 0.2787, 0.9004], ["O", 0.1283, 0.5601, 0.6206], ["O", 0.5789, 0.3755, 0.3939], ["Sc", 0.2522, 0.0696, 0.1739], ["Zn", 0.5438, 0.6662, 0.0593], ["O", 0.3567, 0.1681, 0.7548], ["O", 0.6891, 0.7812, 0.4651], ["O", 0.7683, 0.9122, 0.8775], ["O", 0.3617, 0.1498, 0.0278], ["Zn", 0.9285, 0.8028, 0.3326], ["O", 0.9856, 0.4194, 0.4929], ["Zn", 0.0216, 0.589, 0.4891], ["Zn", 0.9199, 0.0509, 0.2487], ["Zn", 0.1091, 0.8646, 0.1063], ["Zn", 0.9855, 0.3212, 0.3581], ["O", 0.2878, 0.3748, 0.0125], ["Zn", 0.0433, 0.6724, 0.7226], ["Zn", 0.1317, 0.3832, 0.0965], ["Sc", 0.1352, 0.3816, 0.6099], ["O", 0.1795, 0.2284, 0.1576], ["O", 0.0094, 0.3309, 0.9842], ["O", 0.0062, 0.3195, 0.7087], ["O", 0.5095, 0.7814, 0.9408], ["O", 0.1591, 0.572, 0.3852], ["O", 0.0829, 0.5598, 0.8455], ["O", 0.6416, 0.618, 0.2681], ["Zn", 0.2507, 0.5368, 0.8011], ["O", 0.8039, 0.4254, 0.7834], ["Sc", 0.4615, 0.0164, 0.7245], ["Zn", 0.8772, 0.1374, 0.5498], ["Sc", 0.7783, 0.6087, 0.12], ["Zn", 0.2722, 0.1384, 0.6104], ["O", 0.0473, 0.9395, 0.4281], ["O", 0.7582, 0.5381, 0.5378], ["O", 0.5371, 0.9182, 0.1657], ["Sc", 0.3299, 0.5411, 0.0637], ["Zn", 0.0859, 0.0979, 0.4554], ["O", 0.0731, 0.0186, 0.1653], ["Sc", 0.9829, 0.8988, 0.5847], ["O", 0.6581, 0.5603, 0.9786], ["O", 0.0791, 0.7714, 0.2453], ["Sc", 0.4735, 0.6928, 0.7887], ["O", 0.4851, 0.4567, 0.1182], ["O", 0.2879, 0.9552, 0.3117], ["O", 0.4156, 0.665, 0.1827], ["Sc", 0.3905, 0.8384, 0.2208], ["Zn", 0.1374, 0.9367, 0.8463], ["O", 0.1171, 0.111, 0.8901], ["Sc", 0.6357, 0.9016, 0.9965], ["O", 0.674, 0.0629, 0.0598], ["O", 0.8148, 0.9727, 0.5894], ["Zn", 0.9962, 0.1639, 0.7746], ["O", 0.6995, 0.7663, 0.1052], ["O", 0.3688, 0.1638, 0.2867], ["Zn", 0.6539, 0.3372, 0.2572], ["O", 0.7526, 0.4147, 0.144], ["Zn", 0.5177, 0.7661, 0.5142], ["Zn", 0.8569, 0.4052, 0.6056], ["Zn", 0.5301, 0.1443, 0.9805], ["O", 0.8265, 0.1526, 0.8184], ["Sc", 0.0656, 0.5879, 0.2477], ["O", 0.941, 0.737, 0.4987], ["Zn", 0.3822, 0.907, 0.951], ["Sc", 0.3806, 0.2923, 0.1497], ["O", 0.0077, 0.4134, 0.2237], ["O", 0.7682, 0.2593, 0.5781], ["O", 0.9377, 0.1638, 0.3842], ["Zn", 0.0545, 0.6489, 0.983], ["O", 0.8801, 0.6399, 0.9784], ["O", 0.519, 0.0009, 0.8892], ["O", 0.4952, 0.8615, 0.3722], ["O", 0.0236, 0.0739, 0.629], ["Zn", 0.764, 0.586, 0.3814]]}, "structure_after_r2scan": {"lattice_angstrom": [[11.452, -0.002, -0.162], [-0.002, 11.375, 0.092], [-0.162, 0.092, 11.375]], "sites_fractional": [["O", 0.264, 0.7653, 0.4844], ["Zn", 0.8974, 0.3343, 0.1092], ["O", 0.4725, 0.5988, 0.4741], ["O", 0.3018, 0.9198, 0.8037], ["Sc", 0.4892, 0.5272, 0.3074], ["O", 0.3361, 0.9912, 0.5675], ["Sc", 0.3204, 0.2995, 0.4066], ["O", 0.1752, 0.231, 0.4928], ["Sc", 0.6507, 0.8065, 0.2786], ["O", 0.3724, 0.5943, 0.9121], ["O", 0.3096, 0.4128, 0.5423], ["O", 0.1568, 0.572, 0.0971], ["Zn", 0.6066, 0.0797, 0.2161], ["O", 0.891, 0.1626, 0.1131], ["Sc", 0.2873, 0.5934, 0.519], ["O", 0.6099, 0.0855, 0.3917], ["Sc", 0.6959, 0.2709, 0.7559], ["Sc", 0.759, 0.5853, 0.8316], ["Sc", 0.2629, 0.2323, 0.8943], ["Sc", 0.2849, 0.8311, 0.645], ["Zn", 0.5894, 0.5156, 0.5856], ["Zn", 0.804, 0.1112, 0.9765], ["Zn", 0.7408, 0.0109, 0.7406], ["Zn", 0.7154, 0.9586, 0.4528], ["O", 0.1028, 0.834, 0.6957], ["Sc", 0.4193, 0.0306, 0.4111], ["Zn", 0.1714, 0.8456, 0.3705], ["O", 0.8026, 0.9196, 0.2993], ["Sc", 0.5957, 0.2337, 0.5137], ["O", 0.615, 0.6151, 0.7301], ["O", 0.8863, 0.63, 0.2733], ["Zn", 0.7889, 0.7093, 0.5874], ["O", 0.4247, 0.1942, 0.5098], ["O", 0.6087, 0.109, 0.6787], ["Zn", 0.3981, 0.3348, 0.6817], ["O", 0.8691, 0.7053, 0.7422], ["Zn", 0.051, 0.1552, 0.0477], ["Sc", 0.6173, 0.3932, 0.0287], ["O", 0.2835, 0.9015, 0.085], ["O", 0.2487, 0.3686, 0.7644], ["O", 0.0521, 0.8254, 0.9472], ["O", 0.328, 0.6556, 0.6893], ["Zn", 0.9826, 0.4186, 0.8412], ["Zn", 0.8888, 0.8029, 0.8936], ["O", 0.5611, 0.3565, 0.6508], ["O", 0.4796, 0.8353, 0.6702], ["O", 0.5645, 0.2439, 0.1522], ["O", 0.3453, 0.4168, 0.2778], ["O", 0.6057, 0.2773, 0.9027], ["O", 0.1287, 0.5605, 0.6204], ["O", 0.5815, 0.3761, 0.3928], ["Sc", 0.2521, 0.0698, 0.1704], ["Zn", 0.5449, 0.6615, 0.0617], ["O", 0.3562, 0.1683, 0.7543], ["O", 0.687, 0.7832, 0.4687], ["O", 0.7693, 0.916, 0.8825], ["O", 0.3638, 0.1502, 0.0273], ["Zn", 0.9276, 0.8019, 0.3311], ["O", 0.98, 0.4228, 0.4891], ["Zn", 0.0224, 0.5917, 0.4858], ["Zn", 0.9193, 0.0494, 0.2468], ["Zn", 0.1072, 0.8653, 0.1047], ["Zn", 0.9778, 0.3249, 0.3557], ["O", 0.2886, 0.3755, 0.0111], ["Zn", 0.0429, 0.6728, 0.7199], ["Zn", 0.1334, 0.3852, 0.0952], ["Sc", 0.1345, 0.3825, 0.6064], ["O", 0.1812, 0.2286, 0.1538], ["O", 0.0091, 0.3309, 0.9831], ["O", 0.0063, 0.3213, 0.7057], ["O", 0.5109, 0.7806, 0.9429], ["O", 0.1586, 0.5678, 0.3866], ["O", 0.083, 0.5598, 0.8453], ["O", 0.6449, 0.6148, 0.2724], ["Zn", 0.2497, 0.5371, 0.8017], ["O", 0.8052, 0.4255, 0.786], ["Sc", 0.4604, 0.0168, 0.7261], ["Zn", 0.8732, 0.1394, 0.5483], ["Sc", 0.7803, 0.6073, 0.1226], ["Zn", 0.2722, 0.14, 0.6075], ["O", 0.0443, 0.9428, 0.4241], ["O", 0.7576, 0.5388, 0.5428], ["O", 0.5376, 0.9158, 0.1663], ["Sc", 0.3311, 0.5415, 0.0665], ["Zn", 0.0791, 0.1021, 0.4534], ["O", 0.0728, 0.0185, 0.164], ["Sc", 0.9822, 0.9013, 0.5821], ["O", 0.6608, 0.5591, 0.9805], ["O", 0.0755, 0.7711, 0.2443], ["Sc", 0.4737, 0.6926, 0.7914], ["O", 0.4891, 0.4583, 0.1182], ["O", 0.2884, 0.9547, 0.3094], ["O", 0.4183, 0.6647, 0.1843], ["Sc", 0.3907, 0.8371, 0.2214], ["Zn", 0.1403, 0.9366, 0.8448], ["O", 0.1189, 0.1109, 0.8897], ["Sc", 0.6362, 0.9005, 0.0001], ["O", 0.6753, 0.0615, 0.0631], ["O", 0.8147, 0.9735, 0.5905], ["Zn", 0.9964, 0.1638, 0.7725], ["O", 0.7002, 0.7643, 0.1097], ["O", 0.3678, 0.1642, 0.2858], ["Zn", 0.66, 0.3335, 0.2615], ["O", 0.7559, 0.4132, 0.149], ["Zn", 0.5179, 0.7666, 0.5171], ["Zn", 0.8586, 0.4046, 0.6067], ["Zn", 0.5313, 0.144, 0.9821], ["O", 0.8285, 0.1519, 0.817], ["Sc", 0.0665, 0.5867, 0.2462], ["O", 0.9411, 0.7389, 0.5001], ["Zn", 0.3832, 0.9049, 0.9528], ["Sc", 0.3841, 0.2915, 0.1492], ["O", 0.0091, 0.4135, 0.2194], ["O", 0.7662, 0.2605, 0.5796], ["O", 0.9288, 0.1666, 0.3813], ["Zn", 0.0547, 0.648, 0.9815], ["O", 0.8812, 0.6417, 0.9826], ["O", 0.5179, 0.0009, 0.8921], ["O", 0.4939, 0.8622, 0.3733], ["O", 0.0226, 0.0762, 0.6263], ["Zn", 0.7699, 0.5772, 0.3842]]}, "run_times": ["r²SCAN and HSE06 on the channel's crystal in our DFT code (4 atoms): 11 s on 16 vCPUs (Intel Xeon).", "melt, quench and vibrations of the glass with PET-MAD, 6 runs (121 atoms): 1,532 to 2,779 s each on 4 vCPUs (AMD EPYC, Intel Xeon).", "r²SCAN relaxation of the glass in our DFT code, 6 runs (121 atoms): 198 to 556 s each on 16 vCPUs (AMD EPYC, Intel Xeon).", "levels of the glass in our DFT code, once with HSE06 and twice with dielectric-dependent PBE0, 6 runs (121 atoms): 420 to 1,261 s each on 16 vCPUs (AMD EPYC, Intel Xeon).", "melt and quench of the insulator on the channel with PET-MAD, 10 runs (309 atoms): 1,055 to 1,613 s each on 16 vCPUs (AMD EPYC, Intel Xeon).", "r²SCAN relaxation of the stack in our DFT code, 10 runs (399 atoms): 296 to 3,161 s each on 16 vCPUs (AMD EPYC, Intel Xeon)."]}